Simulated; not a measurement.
{"material": "amorphous Sc₀.₅Zr₀.₅O₁.₅N₀.₁₇ on GaN", "family": "amorphous insulators on GaN and silicon carbide", "design": {"channel": "GaN", "host": "Sc", "guest": "Zr", "share": 0.5, "nitrogen": 0.1}, "what": "one periodic stack of amorphous Sc₀.₅Zr₀.₅O₁.₅N₀.₁₇ and GaN(0001), with two interfaces", "formula": "Ga120Sc20Zr20H18N128O67", "method": "Quenched from the melt with the learned potential PET-MAD, and partly relaxed in r²SCAN with the channel's inner planes held. The barriers use this stack's line-up, HSE06 edges for the channel, and dielectric-dependent PBE0 edges for the vibrating glass. The channel is two mirrored halves, whose backs are capped with hydrogen and face each other across a gap.", "check_against_measurements": {"summary": "Barriers for holes were compared with 18 photoemission values from three groups, mostly of simple oxides on GaN. A change of insulator within one group's values was 0.63 eV off, against 1.03 eV for predicting no change, but among the metal oxides alone it was hardly better than predicting no change. Barriers for electrons failed the same check (1.6 eV off, no better than no change), and oxynitrides, the interface's own dipole and the other properties are unchecked.", "properties": {"barrier for holes": {"bar": "missed, with an error in a change of 0.63 eV, where 0.5 was allowed and predicting no change gives 1.03", "least_change_taken_as_resolved": "0.65 eV"}}, "failed": {"barrier for electrons": "an error in a change of 1.63 eV, against a bar of 0.50 and 1.60 for predicting no change"}}, "known_limit": "Against 12 measured cases on GaN and SiC, ten of this method's conduction edges were within about 0.8 eV, as often high as low. MgO's was about 3 eV too low, and that of an oxide of Al and Ti 1.5 eV too high. So a change in the barrier for electrons between insulators was no better than predicting none.", "caveats": ["By our own rule, a cell is partly crystallised if its cations' strongest Bragg peak is over half a perfect crystal's. Glassy ones have 0.15 to 0.4 of it, and some lie between.", "The hybrid's gaps of these glasses can miss those of real films by about 2 eV either way. Silica's is 9.9 eV against a measured 8.9 (Afanas'ev and Stesmans, 2000), and MgO's barriers on GaN are 2.3 eV for holes and 0.1 for electrons, against a measured 1.2 and 2.8 (Supardan and colleagues, 2019)."], "against_photoemission": "This very pair wasn't compared. In the check's ZrO₂ on GaN, the insulator's conduction edge over the channel's valence edge is 0.32 eV below one group's measured value, and the barrier for holes is 0.75 eV above one group's measured value. Nitrogen moves the valence edge, and this design may miss by another amount.", "quench_ps": 13.8, "partly_crystallised": false, "strongest_bragg_peak_of_the_cations": 0.263, "barriers_ev": {"electrons": 1.34, "holes": 0.314}, "r2scan_gap_at_one_k_point_ev": 1.93, "largest_force_left_ev_angstrom": 0.084, "structure_from_learned_potential": {"lattice_angstrom": [[9.567, 5.524, 0.0], [-9.567, 5.524, 0.0], [0.0, 0.0, 44.503]], "sites_fractional": [["Ga", 0.9973, 0.5027, 0.6307], ["Ga", 0.1638, 0.8348, 0.6294], ["Ga", 0.996, 0.0033, 0.6301], ["Ga", 0.1613, 0.3393, 0.627], ["Ga", 0.3299, 0.6679, 0.6312], ["Ga", 0.3335, 0.17, 0.628], ["Ga", 0.4968, 0.504, 0.6285], ["Ga", 0.6662, 0.8365, 0.6326], ["Ga", 0.4979, 0.0024, 0.6303], ["Ga", 0.6615, 0.3358, 0.6311], ["Ga", 0.8272, 0.6706, 0.63], ["Ga", 0.8286, 0.169, 0.631], ["N", 0.1636, 0.6672, 0.6158], ["N", 0.3311, 0.0011, 0.6158], ["N", 0.165, 0.1702, 0.616], ["N", 0.3307, 0.5045, 0.6152], ["N", 0.4974, 0.8347, 0.6172], ["N", 0.4987, 0.3367, 0.6152], ["N", 0.6642, 0.6717, 0.6154], ["N", 0.8316, 0.005, 0.6159], ["N", 0.6616, 0.1695, 0.6162], ["N", 0.8294, 0.5027, 0.617], ["N", 0.9969, 0.836, 0.6163], ["N", 0.9922, 0.3355, 0.6153], ["Ga", 0.1665, 0.6662, 0.5721], ["Ga", 0.3334, 0.9997, 0.5718], ["Ga", 0.1661, 0.1665, 0.5718], ["Ga", 0.3335, 0.5014, 0.5716], ["Ga", 0.5, 0.8333, 0.5728], ["Ga", 0.5007, 0.3341, 0.5716], ["Ga", 0.6669, 0.6682, 0.572], ["Ga", 0.8328, 0.0006, 0.5724], ["Ga", 0.6662, 0.1671, 0.5723], ["Ga", 0.8328, 0.5002, 0.5725], ["Ga", 0.9994, 0.8336, 0.5721], ["Ga", 0.9979, 0.3333, 0.5717], ["N", 0.0, 0.5, 0.5577], ["N", 0.1667, 0.8333, 0.5577], ["N", 0.0, 0.0, 0.5577], ["N", 0.1667, 0.3333, 0.5577], ["N", 0.3333, 0.6667, 0.5577], ["N", 0.3333, 0.1667, 0.5577], ["N", 0.5, 0.5, 0.5577], ["N", 0.6667, 0.8333, 0.5577], ["N", 0.5, 0.0, 0.5577], ["N", 0.6667, 0.3333, 0.5577], ["N", 0.8333, 0.6667, 0.5577], ["N", 0.8333, 0.1667, 0.5577], ["Ga", 0.0, 0.5, 0.5137], ["Ga", 0.1667, 0.8333, 0.5137], ["Ga", 0.0, 0.0, 0.5137], ["Ga", 0.1667, 0.3333, 0.5137], ["Ga", 0.3333, 0.6667, 0.5137], ["Ga", 0.3333, 0.1667, 0.5137], ["Ga", 0.5, 0.5, 0.5137], ["Ga", 0.6667, 0.8333, 0.5137], ["Ga", 0.5, 0.0, 0.5137], ["Ga", 0.6667, 0.3333, 0.5137], ["Ga", 0.8333, 0.6667, 0.5137], ["Ga", 0.8333, 0.1667, 0.5137], ["N", 0.1667, 0.6667, 0.4994], ["N", 0.3333, 1.0, 0.4994], ["N", 0.1667, 0.1667, 0.4994], ["N", 0.3333, 0.5, 0.4994], ["N", 0.5, 0.8333, 0.4994], ["N", 0.5, 0.3333, 0.4994], ["N", 0.6667, 0.6667, 0.4994], ["N", 0.8333, 1.0, 0.4994], ["N", 0.6667, 0.1667, 0.4994], ["N", 0.8333, 0.5, 0.4994], ["N", 0.0, 0.8333, 0.4994], ["N", 1.0, 0.3333, 0.4994], ["Ga", 0.1667, 0.6667, 0.4554], ["Ga", 0.3333, 1.0, 0.4554], ["Ga", 0.1667, 0.1667, 0.4554], ["Ga", 0.3333, 0.5, 0.4554], ["Ga", 0.5, 0.8333, 0.4554], ["Ga", 0.5, 0.3333, 0.4554], ["Ga", 0.6667, 0.6667, 0.4554], ["Ga", 0.8333, 1.0, 0.4554], ["Ga", 0.6667, 0.1667, 0.4554], ["Ga", 0.8333, 0.5, 0.4554], ["Ga", 0.0, 0.8333, 0.4554], ["Ga", 1.0, 0.3333, 0.4554], ["N", 0.0, 0.5, 0.441], ["N", 0.1667, 0.8333, 0.441], ["N", 0.0, 0.0, 0.441], ["N", 0.1667, 0.3333, 0.441], ["N", 0.3333, 0.6667, 0.441], ["N", 0.3333, 0.1667, 0.441], ["N", 0.5, 0.5, 0.441], ["N", 0.6667, 0.8333, 0.441], ["N", 0.5, 0.0, 0.441], ["N", 0.6667, 0.3333, 0.441], ["N", 0.8333, 0.6667, 0.441], ["N", 0.8333, 0.1667, 0.441], ["Ga", 0.0, 0.5, 0.397], ["Ga", 0.1667, 0.8333, 0.397], ["Ga", 0.0, 0.0, 0.397], ["Ga", 0.1667, 0.3333, 0.397], ["Ga", 0.3333, 0.6667, 0.397], ["Ga", 0.3333, 0.1667, 0.397], ["Ga", 0.5, 0.5, 0.397], ["Ga", 0.6667, 0.8333, 0.397], ["Ga", 0.5, 0.0, 0.397], ["Ga", 0.6667, 0.3333, 0.397], ["Ga", 0.8333, 0.6667, 0.397], ["Ga", 0.8333, 0.1667, 0.397], ["N", 0.1667, 0.6667, 0.3826], ["N", 0.3333, 1.0, 0.3826], ["N", 0.1667, 0.1667, 0.3826], ["N", 0.3333, 0.5, 0.3826], ["N", 0.5, 0.8333, 0.3826], ["N", 0.5, 0.3333, 0.3826], ["N", 0.6667, 0.6667, 0.3826], ["N", 0.8333, 1.0, 0.3826], ["N", 0.6667, 0.1667, 0.3826], ["N", 0.8333, 0.5, 0.3826], ["N", 0.0, 0.8333, 0.3826], ["N", 1.0, 0.3333, 0.3826], ["H", 0.3333, 1.0, 0.3597], ["H", 0.1667, 0.1667, 0.3597], ["H", 0.3333, 0.5, 0.3597], ["H", 0.5, 0.8333, 0.3597], ["H", 0.6667, 0.6667, 0.3597], ["H", 0.6667, 0.1667, 0.3597], ["H", 0.8333, 0.5, 0.3597], ["H", 0.0, 0.8333, 0.3597], ["H", 1.0, 0.3333, 0.3597], ["Ga", 0.0119, 0.5056, 0.9996], ["Ga", 0.1769, 0.8401, 0.0001], ["Ga", 0.0037, 0.0026, 0.0], ["Ga", 0.1728, 0.3339, 0.9992], ["Ga", 0.3423, 0.6715, 0.9999], ["Ga", 0.3381, 0.1653, 0.002], ["Ga", 0.5095, 0.5043, 0.0004], ["Ga", 0.6742, 0.8358, 0.0006], ["Ga", 0.5056, 0.0037, 0.9958], ["Ga", 0.6707, 0.3366, 0.0083], ["Ga", 0.8433, 0.6723, 0.9992], ["Ga", 0.8407, 0.1736, 0.0], ["N", 0.1756, 0.6728, 0.0146], ["N", 0.3434, 0.0024, 0.0147], ["N", 0.1713, 0.1673, 0.0146], ["N", 0.34, 0.5025, 0.014], ["N", 0.5077, 0.8399, 0.0136], ["N", 0.5033, 0.3343, 0.0161], ["N", 0.6757, 0.6689, 0.0146], ["N", 0.8378, 0.0057, 0.0146], ["N", 0.6707, 0.1684, 0.0138], ["N", 0.8411, 0.5034, 0.0136], ["N", 0.0083, 0.8382, 0.0144], ["N", 0.0079, 0.3382, 0.0144], ["Ga", 0.1685, 0.668, 0.0583], ["Ga", 0.335, 0.9997, 0.0583], ["Ga", 0.1666, 0.1667, 0.0584], ["Ga", 0.3337, 0.5002, 0.058], ["Ga", 0.5007, 0.8343, 0.0577], ["Ga", 0.4986, 0.3335, 0.0598], ["Ga", 0.6679, 0.667, 0.0583], ["Ga", 0.834, 0.0006, 0.0583], ["Ga", 0.6664, 0.1639, 0.0587], ["Ga", 0.8366, 0.5028, 0.0589], ["Ga", 0.0017, 0.8347, 0.0582], ["Ga", 0.0014, 0.3341, 0.0582], ["N", 0.0, 0.5, 0.0727], ["N", 0.1667, 0.8333, 0.0727], ["N", 0.0, 0.0, 0.0727], ["N", 0.1667, 0.3333, 0.0727], ["N", 0.3333, 0.6667, 0.0727], ["N", 0.3333, 0.1667, 0.0727], ["N", 0.5, 0.5, 0.0727], ["N", 0.6667, 0.8333, 0.0727], ["N", 0.5, 0.0, 0.0727], ["N", 0.6667, 0.3333, 0.0727], ["N", 0.8333, 0.6667, 0.0727], ["N", 0.8333, 0.1667, 0.0727], ["Ga", 0.0, 0.5, 0.1167], ["Ga", 0.1667, 0.8333, 0.1167], ["Ga", 0.0, 0.0, 0.1167], ["Ga", 0.1667, 0.3333, 0.1167], ["Ga", 0.3333, 0.6667, 0.1167], ["Ga", 0.3333, 0.1667, 0.1167], ["Ga", 0.5, 0.5, 0.1167], ["Ga", 0.6667, 0.8333, 0.1167], ["Ga", 0.5, 0.0, 0.1167], ["Ga", 0.6667, 0.3333, 0.1167], ["Ga", 0.8333, 0.6667, 0.1167], ["Ga", 0.8333, 0.1667, 0.1167], ["N", 0.1667, 0.6667, 0.1311], ["N", 0.3333, 1.0, 0.1311], ["N", 0.1667, 0.1667, 0.1311], ["N", 0.3333, 0.5, 0.1311], ["N", 0.5, 0.8333, 0.1311], ["N", 0.5, 0.3333, 0.1311], ["N", 0.6667, 0.6667, 0.1311], ["N", 0.8333, 1.0, 0.1311], ["N", 0.6667, 0.1667, 0.1311], ["N", 0.8333, 0.5, 0.1311], ["N", 0.0, 0.8333, 0.1311], ["N", 1.0, 0.3333, 0.1311], ["Ga", 0.1667, 0.6667, 0.1751], ["Ga", 0.3333, 1.0, 0.1751], ["Ga", 0.1667, 0.1667, 0.1751], ["Ga", 0.3333, 0.5, 0.1751], ["Ga", 0.5, 0.8333, 0.1751], ["Ga", 0.5, 0.3333, 0.1751], ["Ga", 0.6667, 0.6667, 0.1751], ["Ga", 0.8333, 1.0, 0.1751], ["Ga", 0.6667, 0.1667, 0.1751], ["Ga", 0.8333, 0.5, 0.1751], ["Ga", 0.0, 0.8333, 0.1751], ["Ga", 1.0, 0.3333, 0.1751], ["N", 0.0, 0.5, 0.1895], ["N", 0.1667, 0.8333, 0.1895], ["N", 0.0, 0.0, 0.1895], ["N", 0.1667, 0.3333, 0.1895], ["N", 0.3333, 0.6667, 0.1895], ["N", 0.3333, 0.1667, 0.1895], ["N", 0.5, 0.5, 0.1895], ["N", 0.6667, 0.8333, 0.1895], ["N", 0.5, 0.0, 0.1895], ["N", 0.6667, 0.3333, 0.1895], ["N", 0.8333, 0.6667, 0.1895], ["N", 0.8333, 0.1667, 0.1895], ["Ga", 0.0, 0.5, 0.2334], ["Ga", 0.1667, 0.8333, 0.2334], ["Ga", 0.0, 0.0, 0.2334], ["Ga", 0.1667, 0.3333, 0.2334], ["Ga", 0.3333, 0.6667, 0.2334], ["Ga", 0.3333, 0.1667, 0.2334], ["Ga", 0.5, 0.5, 0.2334], ["Ga", 0.6667, 0.8333, 0.2334], ["Ga", 0.5, 0.0, 0.2334], ["Ga", 0.6667, 0.3333, 0.2334], ["Ga", 0.8333, 0.6667, 0.2334], ["Ga", 0.8333, 0.1667, 0.2334], ["N", 0.1667, 0.6667, 0.2478], ["N", 0.3333, 1.0, 0.2478], ["N", 0.1667, 0.1667, 0.2478], ["N", 0.3333, 0.5, 0.2478], ["N", 0.5, 0.8333, 0.2478], ["N", 0.5, 0.3333, 0.2478], ["N", 0.6667, 0.6667, 0.2478], ["N", 0.8333, 1.0, 0.2478], ["N", 0.6667, 0.1667, 0.2478], ["N", 0.8333, 0.5, 0.2478], ["N", 0.0, 0.8333, 0.2478], ["N", 1.0, 0.3333, 0.2478], ["H", 0.3333, 1.0, 0.2707], ["H", 0.1667, 0.1667, 0.2707], ["H", 0.3333, 0.5, 0.2707], ["H", 0.5, 0.8333, 0.2707], ["H", 0.6667, 0.6667, 0.2707], ["H", 0.6667, 0.1667, 0.2707], ["H", 0.8333, 0.5, 0.2707], ["H", 0.0, 0.8333, 0.2707], ["H", 1.0, 0.3333, 0.2707], ["O", 0.5225, 0.1224, 0.8978], ["O", 0.053, 0.3263, 0.9051], ["O", 0.3372, 0.1758, 0.6703], ["Zr", 0.2429, 0.4654, 0.8155], ["Sc", 0.7698, 0.6411, 0.8714], ["Zr", 0.3584, 0.0344, 0.9279], ["O", 0.0234, 0.3566, 0.8369], ["O", 0.4196, 0.7553, 0.7864], ["Zr", 0.6262, 0.5072, 0.6991], ["O", 0.8242, 0.678, 0.6727], ["O", 0.9408, 0.0649, 0.8357], ["O", 0.8855, 0.8244, 0.8514], ["Sc", 0.9739, 0.1888, 0.7468], ["Sc", 0.4853, 0.644, 0.8763], ["N", 0.1294, 0.6035, 0.9042], ["O", 0.9643, 0.0052, 0.9006], ["O", 0.649, 0.3382, 0.6738], ["Zr", 0.8547, 0.1789, 0.8167], ["O", 0.3796, 0.9048, 0.8395], ["O", 0.3496, 0.1639, 0.9604], ["O", 0.5403, 0.4994, 0.8587], ["O", 0.6855, 0.7472, 0.8982], ["O", 0.3094, 0.6624, 0.6732], ["N", 0.133, 0.1307, 0.7323], ["Sc", 0.3756, 0.287, 0.8636], ["O", 0.3217, 0.6093, 0.8481], ["O", 0.2419, 0.885, 0.7798], ["Sc", 0.0619, 0.9232, 0.8767], ["Sc", 0.817, 0.8586, 0.8101], ["Sc", 0.8208, 0.6335, 0.7567], ["O", 0.5047, 0.5088, 0.6691], ["O", 0.1456, 0.3418, 0.6683], ["O", 0.3071, 0.5933, 0.742], ["Zr", 0.9768, 0.1564, 0.9325], ["N", 0.1741, 0.3208, 0.9563], ["O", 0.2872, 0.1471, 0.7835], ["Sc", 0.9442, 0.5245, 0.8137], ["Zr", 0.5999, 0.4829, 0.8104], ["Sc", 0.3299, 0.835, 0.6969], ["N", 0.7892, 0.3406, 0.8904], ["O", 0.0574, 0.6196, 0.8498], ["O", 0.3582, 0.4852, 0.9085], ["Zr", 0.6468, 0.2211, 0.858], ["Zr", 0.4766, 0.1662, 0.7019], ["Sc", 0.8518, 0.8717, 0.6995], ["O", 0.6567, 0.6595, 0.7284], ["O", 0.0115, 0.0187, 0.672], ["O", 0.849, 0.2326, 0.7725], ["O", 0.8805, 0.6915, 0.9585], ["O", 0.7057, 0.6744, 0.7893], ["N", 0.7001, 0.0733, 0.8492], ["O", 0.6548, 0.1888, 0.724], ["Zr", 0.6705, 0.0016, 0.6985], ["Zr", 0.1825, 0.1989, 0.6894], ["O", 0.3267, 0.1979, 0.9043], ["O", 0.7321, 0.9687, 0.7944], ["Zr", 0.2073, 0.5144, 0.9321], ["O", 0.9858, 0.6423, 0.7768], ["O", 0.2823, 0.3863, 0.7155], ["O", 0.8252, 0.0131, 0.7254], ["O", 0.0003, 0.3493, 0.7207], ["Zr", 0.139, 0.9623, 0.7512], ["Zr", 0.9921, 0.433, 0.8768], ["O", 0.1616, 0.821, 0.6709], ["Sc", 0.7794, 0.9504, 0.8726], ["Zr", 0.0549, 0.7029, 0.9322], ["Zr", 0.1899, 0.4971, 0.7028], ["Sc", 0.6956, 0.1705, 0.9249], ["O", 0.8498, 0.2015, 0.9585], ["O", 0.6741, 0.4218, 0.7763], ["O", 0.6771, 0.8188, 0.9595], ["O", 0.4953, 0.2542, 0.8345], ["Zr", 0.1266, 0.1259, 0.8137], ["Zr", 0.3569, 0.3389, 0.9379], ["O", 0.1983, 0.8602, 0.9581], ["O", 0.1294, 0.5345, 0.7941], ["O", 0.4973, 0.8578, 0.7236], ["O", 0.7479, 0.0304, 0.9129], ["Sc", 0.3102, 0.3112, 0.7552], ["N", 0.9709, 0.8061, 0.7279], ["O", 0.8012, 0.1809, 0.6719], ["O", 0.3595, 0.6753, 0.9581], ["O", 0.2114, 0.05, 0.8444], ["O", 0.9771, 0.0007, 0.9588], ["O", 0.5425, 0.075, 0.7947], ["O", 0.123, 0.2724, 0.7839], ["O", 0.2374, 0.3067, 0.8405], ["Sc", 0.8315, 0.3444, 0.698], ["O", 0.1564, 0.6797, 0.7216], ["O", 0.4319, 0.7772, 0.8969], ["N", 0.6936, 0.8684, 0.6736], ["O", 0.521, 0.4704, 0.9606], ["O", 0.9284, 0.7345, 0.9025], ["Sc", 0.8308, 0.819, 0.9339], ["O", 0.8172, 0.5126, 0.719], ["Zr", 0.2123, 0.6962, 0.7673], ["Sc", 0.6736, 0.2383, 0.7705], ["Sc", 0.5072, 0.7148, 0.7495], ["O", 0.4907, 0.0077, 0.6734], ["O", 0.0046, 0.9519, 0.7871], ["Sc", 0.3579, 0.0396, 0.8114], ["O", 0.4096, 0.4635, 0.7911], ["O", 0.7775, 0.3174, 0.8203], ["O", 0.2067, 0.8831, 0.8993], ["O", 0.4845, 0.3277, 0.7249], ["O", 0.318, 0.9989, 0.7216], ["O", 0.0488, 0.5392, 0.9591], ["O", 0.78, 0.5501, 0.8337], ["Sc", 0.2594, 0.7467, 0.8697], ["Sc", 0.5341, 0.8431, 0.9355], ["N", 0.5155, 0.0141, 0.9527], ["Zr", 0.5456, 0.9006, 0.8185], ["Zr", 0.9942, 0.6839, 0.6967], ["O", 0.6271, 0.7962, 0.8427], ["O", 0.991, 0.5048, 0.6731]]}, "structure_after_r2scan": {"lattice_angstrom": [[9.567, 5.524, 0.0], [-9.567, 5.524, 0.0], [0.0, 0.0, 44.503]], "sites_fractional": [["Ga", 0.9955, 0.4994, 0.6308], ["Ga", 0.1614, 0.8311, 0.6298], ["Ga", 0.9943, 0.0, 0.6301], ["Ga", 0.1601, 0.3356, 0.6274], ["Ga", 0.3277, 0.6644, 0.6314], ["Ga", 0.332, 0.167, 0.6283], ["Ga", 0.4952, 0.5008, 0.6288], ["Ga", 0.6644, 0.8339, 0.6327], ["Ga", 0.4957, 0.9991, 0.6304], ["Ga", 0.6595, 0.3322, 0.6314], ["Ga", 0.8253, 0.6671, 0.6302], ["Ga", 0.827, 0.1662, 0.6311], ["N", 0.1618, 0.6643, 0.6158], ["N", 0.329, 0.998, 0.616], ["N", 0.1637, 0.1671, 0.6159], ["N", 0.329, 0.5014, 0.6153], ["N", 0.4952, 0.8319, 0.6171], ["N", 0.497, 0.3337, 0.6152], ["N", 0.6624, 0.6685, 0.6155], ["N", 0.8304, 0.0027, 0.6159], ["N", 0.6599, 0.1666, 0.6162], ["N", 0.8276, 0.4996, 0.6171], ["N", 0.995, 0.8329, 0.6163], ["N", 0.9913, 0.3328, 0.6155], ["Ga", 0.1663, 0.6659, 0.5723], ["Ga", 0.3332, 0.9993, 0.572], ["Ga", 0.166, 0.1664, 0.5719], ["Ga", 0.3333, 0.5011, 0.5718], ["Ga", 0.4997, 0.8329, 0.573], ["Ga", 0.5005, 0.3338, 0.5718], ["Ga", 0.6667, 0.6678, 0.5722], ["Ga", 0.8326, 0.0004, 0.5725], ["Ga", 0.6659, 0.1668, 0.5725], ["Ga", 0.8326, 0.4999, 0.5728], ["Ga", 0.9992, 0.8332, 0.5723], ["Ga", 0.9978, 0.3331, 0.5719], ["N", 0.0, 0.5, 0.5577], ["N", 0.1667, 0.8333, 0.5577], ["N", 0.0, 0.0, 0.5577], ["N", 0.1667, 0.3333, 0.5577], ["N", 0.3333, 0.6667, 0.5577], ["N", 0.3333, 0.1667, 0.5577], ["N", 0.5, 0.5, 0.5577], ["N", 0.6667, 0.8333, 0.5577], ["N", 0.5, 0.0, 0.5577], ["N", 0.6667, 0.3333, 0.5577], ["N", 0.8333, 0.6667, 0.5577], ["N", 0.8333, 0.1667, 0.5577], ["Ga", 0.0, 0.5, 0.5137], ["Ga", 0.1667, 0.8333, 0.5137], ["Ga", 0.0, 0.0, 0.5137], ["Ga", 0.1667, 0.3333, 0.5137], ["Ga", 0.3333, 0.6667, 0.5137], ["Ga", 0.3333, 0.1667, 0.5137], ["Ga", 0.5, 0.5, 0.5137], ["Ga", 0.6667, 0.8333, 0.5137], ["Ga", 0.5, 0.0, 0.5137], ["Ga", 0.6667, 0.3333, 0.5137], ["Ga", 0.8333, 0.6667, 0.5137], ["Ga", 0.8333, 0.1667, 0.5137], ["N", 0.1667, 0.6667, 0.4994], ["N", 0.3333, 1.0, 0.4994], ["N", 0.1667, 0.1667, 0.4994], ["N", 0.3333, 0.5, 0.4994], ["N", 0.5, 0.8333, 0.4994], ["N", 0.5, 0.3333, 0.4994], ["N", 0.6667, 0.6667, 0.4994], ["N", 0.8333, 1.0, 0.4994], ["N", 0.6667, 0.1667, 0.4994], ["N", 0.8333, 0.5, 0.4994], ["N", 0.0, 0.8333, 0.4994], ["N", 1.0, 0.3333, 0.4994], ["Ga", 0.1667, 0.6667, 0.4554], ["Ga", 0.3333, 1.0, 0.4554], ["Ga", 0.1667, 0.1667, 0.4554], ["Ga", 0.3333, 0.5, 0.4554], ["Ga", 0.5, 0.8333, 0.4554], ["Ga", 0.5, 0.3333, 0.4554], ["Ga", 0.6667, 0.6667, 0.4554], ["Ga", 0.8333, 1.0, 0.4554], ["Ga", 0.6667, 0.1667, 0.4554], ["Ga", 0.8333, 0.5, 0.4554], ["Ga", 0.0, 0.8333, 0.4554], ["Ga", 1.0, 0.3333, 0.4554], ["N", 0.0, 0.5, 0.441], ["N", 0.1667, 0.8333, 0.441], ["N", 0.0, 0.0, 0.441], ["N", 0.1667, 0.3333, 0.441], ["N", 0.3333, 0.6667, 0.441], ["N", 0.3333, 0.1667, 0.441], ["N", 0.5, 0.5, 0.441], ["N", 0.6667, 0.8333, 0.441], ["N", 0.5, 0.0, 0.441], ["N", 0.6667, 0.3333, 0.441], ["N", 0.8333, 0.6667, 0.441], ["N", 0.8333, 0.1667, 0.441], ["Ga", 0.0, 0.5, 0.397], ["Ga", 0.1667, 0.8333, 0.397], ["Ga", 0.0, 0.0, 0.397], ["Ga", 0.1667, 0.3333, 0.397], ["Ga", 0.3333, 0.6667, 0.397], ["Ga", 0.3333, 0.1667, 0.397], ["Ga", 0.5, 0.5, 0.397], ["Ga", 0.6667, 0.8333, 0.397], ["Ga", 0.5, 0.0, 0.397], ["Ga", 0.6667, 0.3333, 0.397], ["Ga", 0.8333, 0.6667, 0.397], ["Ga", 0.8333, 0.1667, 0.397], ["N", 0.1667, 0.6667, 0.3826], ["N", 0.3333, 1.0, 0.3826], ["N", 0.1667, 0.1667, 0.3826], ["N", 0.3333, 0.5, 0.3826], ["N", 0.5, 0.8333, 0.3826], ["N", 0.5, 0.3333, 0.3826], ["N", 0.6667, 0.6667, 0.3826], ["N", 0.8333, 1.0, 0.3826], ["N", 0.6667, 0.1667, 0.3826], ["N", 0.8333, 0.5, 0.3826], ["N", 0.0, 0.8333, 0.3826], ["N", 1.0, 0.3333, 0.3826], ["H", 0.3333, 1.0, 0.3597], ["H", 0.1667, 0.1667, 0.3597], ["H", 0.3333, 0.5, 0.3597], ["H", 0.5, 0.8333, 0.3597], ["H", 0.6667, 0.6667, 0.3597], ["H", 0.6667, 0.1667, 0.3597], ["H", 0.8333, 0.5, 0.3597], ["H", 0.0, 0.8333, 0.3597], ["H", 1.0, 0.3333, 0.3597], ["Ga", 0.0099, 0.502, 0.9999], ["Ga", 0.1746, 0.837, 0.0], ["Ga", 0.0015, 0.9992, 0.0], ["Ga", 0.1706, 0.3296, 0.999], ["Ga", 0.3396, 0.6678, 0.9998], ["Ga", 0.3368, 0.1619, 0.0019], ["Ga", 0.5073, 0.5012, 0.0], ["Ga", 0.6723, 0.8323, 0.0004], ["Ga", 0.5032, 0.9993, 0.9954], ["Ga", 0.6688, 0.3342, 0.0079], ["Ga", 0.8415, 0.6691, 0.9995], ["Ga", 0.8383, 0.1703, 0.9996], ["N", 0.1738, 0.6701, 0.0147], ["N", 0.3415, 0.999, 0.0148], ["N", 0.1698, 0.1637, 0.0147], ["N", 0.338, 0.4993, 0.014], ["N", 0.5058, 0.836, 0.0136], ["N", 0.5015, 0.3318, 0.0161], ["N", 0.6739, 0.6658, 0.0146], ["N", 0.8357, 0.0027, 0.0146], ["N", 0.6688, 0.1658, 0.0136], ["N", 0.8397, 0.5006, 0.014], ["N", 0.0066, 0.8355, 0.0146], ["N", 0.0058, 0.3344, 0.0144], ["Ga", 0.1684, 0.6678, 0.0581], ["Ga", 0.3347, 0.9993, 0.0581], ["Ga", 0.1664, 0.1663, 0.0582], ["Ga", 0.3334, 0.4999, 0.0578], ["Ga", 0.5005, 0.834, 0.0575], ["Ga", 0.4984, 0.3333, 0.0596], ["Ga", 0.6675, 0.6667, 0.0582], ["Ga", 0.8336, 0.0003, 0.0581], ["Ga", 0.6662, 0.1636, 0.0584], ["Ga", 0.8362, 0.5023, 0.0589], ["Ga", 0.0015, 0.8344, 0.0581], ["Ga", 0.0012, 0.3335, 0.058], ["N", 0.0, 0.5, 0.0727], ["N", 0.1667, 0.8333, 0.0727], ["N", 0.0, 0.0, 0.0727], ["N", 0.1667, 0.3333, 0.0727], ["N", 0.3333, 0.6667, 0.0727], ["N", 0.3333, 0.1667, 0.0727], ["N", 0.5, 0.5, 0.0727], ["N", 0.6667, 0.8333, 0.0727], ["N", 0.5, 0.0, 0.0727], ["N", 0.6667, 0.3333, 0.0727], ["N", 0.8333, 0.6667, 0.0727], ["N", 0.8333, 0.1667, 0.0727], ["Ga", 0.0, 0.5, 0.1167], ["Ga", 0.1667, 0.8333, 0.1167], ["Ga", 0.0, 0.0, 0.1167], ["Ga", 0.1667, 0.3333, 0.1167], ["Ga", 0.3333, 0.6667, 0.1167], ["Ga", 0.3333, 0.1667, 0.1167], ["Ga", 0.5, 0.5, 0.1167], ["Ga", 0.6667, 0.8333, 0.1167], ["Ga", 0.5, 0.0, 0.1167], ["Ga", 0.6667, 0.3333, 0.1167], ["Ga", 0.8333, 0.6667, 0.1167], ["Ga", 0.8333, 0.1667, 0.1167], ["N", 0.1667, 0.6667, 0.1311], ["N", 0.3333, 1.0, 0.1311], ["N", 0.1667, 0.1667, 0.1311], ["N", 0.3333, 0.5, 0.1311], ["N", 0.5, 0.8333, 0.1311], ["N", 0.5, 0.3333, 0.1311], ["N", 0.6667, 0.6667, 0.1311], ["N", 0.8333, 1.0, 0.1311], ["N", 0.6667, 0.1667, 0.1311], ["N", 0.8333, 0.5, 0.1311], ["N", 0.0, 0.8333, 0.1311], ["N", 1.0, 0.3333, 0.1311], ["Ga", 0.1667, 0.6667, 0.1751], ["Ga", 0.3333, 1.0, 0.1751], ["Ga", 0.1667, 0.1667, 0.1751], ["Ga", 0.3333, 0.5, 0.1751], ["Ga", 0.5, 0.8333, 0.1751], ["Ga", 0.5, 0.3333, 0.1751], ["Ga", 0.6667, 0.6667, 0.1751], ["Ga", 0.8333, 1.0, 0.1751], ["Ga", 0.6667, 0.1667, 0.1751], ["Ga", 0.8333, 0.5, 0.1751], ["Ga", 0.0, 0.8333, 0.1751], ["Ga", 1.0, 0.3333, 0.1751], ["N", 0.0, 0.5, 0.1895], ["N", 0.1667, 0.8333, 0.1895], ["N", 0.0, 0.0, 0.1895], ["N", 0.1667, 0.3333, 0.1895], ["N", 0.3333, 0.6667, 0.1895], ["N", 0.3333, 0.1667, 0.1895], ["N", 0.5, 0.5, 0.1895], ["N", 0.6667, 0.8333, 0.1895], ["N", 0.5, 0.0, 0.1895], ["N", 0.6667, 0.3333, 0.1895], ["N", 0.8333, 0.6667, 0.1895], ["N", 0.8333, 0.1667, 0.1895], ["Ga", 0.0, 0.5, 0.2334], ["Ga", 0.1667, 0.8333, 0.2334], ["Ga", 0.0, 0.0, 0.2334], ["Ga", 0.1667, 0.3333, 0.2334], ["Ga", 0.3333, 0.6667, 0.2334], ["Ga", 0.3333, 0.1667, 0.2334], ["Ga", 0.5, 0.5, 0.2334], ["Ga", 0.6667, 0.8333, 0.2334], ["Ga", 0.5, 0.0, 0.2334], ["Ga", 0.6667, 0.3333, 0.2334], ["Ga", 0.8333, 0.6667, 0.2334], ["Ga", 0.8333, 0.1667, 0.2334], ["N", 0.1667, 0.6667, 0.2478], ["N", 0.3333, 1.0, 0.2478], ["N", 0.1667, 0.1667, 0.2478], ["N", 0.3333, 0.5, 0.2478], ["N", 0.5, 0.8333, 0.2478], ["N", 0.5, 0.3333, 0.2478], ["N", 0.6667, 0.6667, 0.2478], ["N", 0.8333, 1.0, 0.2478], ["N", 0.6667, 0.1667, 0.2478], ["N", 0.8333, 0.5, 0.2478], ["N", 0.0, 0.8333, 0.2478], ["N", 1.0, 0.3333, 0.2478], ["H", 0.3333, 1.0, 0.2707], ["H", 0.1667, 0.1667, 0.2707], ["H", 0.3333, 0.5, 0.2707], ["H", 0.5, 0.8333, 0.2707], ["H", 0.6667, 0.6667, 0.2707], ["H", 0.6667, 0.1667, 0.2707], ["H", 0.8333, 0.5, 0.2707], ["H", 0.0, 0.8333, 0.2707], ["H", 1.0, 0.3333, 0.2707], ["O", 0.5162, 0.112, 0.8976], ["O", 0.0469, 0.3137, 0.905], ["O", 0.3327, 0.1673, 0.6704], ["Zr", 0.2343, 0.4488, 0.8158], ["Sc", 0.7606, 0.6229, 0.872], ["Zr", 0.352, 0.0249, 0.9276], ["O", 0.0172, 0.3433, 0.8371], ["O", 0.4134, 0.7402, 0.7865], ["Zr", 0.6196, 0.4972, 0.6996], ["O", 0.8197, 0.6701, 0.6727], ["O", 0.9332, 0.0476, 0.8362], ["O", 0.8765, 0.8061, 0.8519], ["Sc", 0.97, 0.1794, 0.7467], ["Sc", 0.4779, 0.629, 0.8763], ["N", 0.1214, 0.5908, 0.9045], ["O", 0.9567, 0.989, 0.901], ["O", 0.6435, 0.3298, 0.6738], ["Zr", 0.8497, 0.1641, 0.8168], ["O", 0.3737, 0.8902, 0.8395], ["O", 0.3501, 0.1584, 0.9606], ["O", 0.5313, 0.4821, 0.8591], ["O", 0.678, 0.733, 0.8986], ["O", 0.3039, 0.6532, 0.673], ["N", 0.1273, 0.1163, 0.7327], ["Sc", 0.3663, 0.2657, 0.8634], ["O", 0.3132, 0.5932, 0.8485], ["O", 0.2368, 0.8702, 0.7796], ["Sc", 0.0535, 0.9069, 0.8767], ["Sc", 0.8098, 0.8426, 0.8107], ["Sc", 0.8125, 0.6198, 0.7572], ["O", 0.4982, 0.4981, 0.6694], ["O", 0.1436, 0.3331, 0.6684], ["O", 0.3041, 0.5865, 0.7412], ["Zr", 0.9693, 0.1439, 0.9321], ["N", 0.1682, 0.3109, 0.9564], ["O", 0.2783, 0.1305, 0.7839], ["Sc", 0.9368, 0.5113, 0.8139], ["Zr", 0.5904, 0.4665, 0.8109], ["Sc", 0.3241, 0.8254, 0.6972], ["N", 0.7837, 0.3296, 0.8901], ["O", 0.0537, 0.6076, 0.8497], ["O", 0.3509, 0.4743, 0.9089], ["Zr", 0.6414, 0.208, 0.8578], ["Zr", 0.4706, 0.1558, 0.7022], ["Sc", 0.8474, 0.8638, 0.6995], ["O", 0.6491, 0.6491, 0.7285], ["O", 0.0069, 0.0106, 0.6718], ["O", 0.8421, 0.2147, 0.7726], ["O", 0.8766, 0.6833, 0.9589], ["O", 0.6976, 0.6585, 0.79], ["N", 0.6944, 0.0593, 0.8493], ["O", 0.6498, 0.1797, 0.724], ["Zr", 0.6654, 0.9938, 0.6986], ["Zr", 0.1776, 0.1879, 0.6901], ["O", 0.3159, 0.184, 0.9049], ["O", 0.7255, 0.9531, 0.7946], ["Zr", 0.2017, 0.5043, 0.9323], ["O", 0.9776, 0.6282, 0.7772], ["O", 0.268, 0.3711, 0.717], ["O", 0.8199, 0.0045, 0.7249], ["O", 0.9935, 0.3397, 0.7209], ["Zr", 0.1311, 0.947, 0.7518], ["Zr", 0.9867, 0.4209, 0.8768], ["O", 0.1546, 0.811, 0.671], ["Sc", 0.7722, 0.9362, 0.8726], ["Zr", 0.05, 0.6929, 0.9323], ["Zr", 0.1831, 0.4863, 0.7027], ["Sc", 0.6904, 0.1594, 0.9245], ["O", 0.844, 0.1927, 0.9581], ["O", 0.6657, 0.4077, 0.7765], ["O", 0.6722, 0.81, 0.9596], ["O", 0.489, 0.2386, 0.8339], ["Zr", 0.1193, 0.1099, 0.8139], ["Zr", 0.3511, 0.3292, 0.938], ["O", 0.1925, 0.8535, 0.9582], ["O", 0.1223, 0.519, 0.794], ["O", 0.4927, 0.8503, 0.7235], ["O", 0.7439, 0.0192, 0.9129], ["Sc", 0.3048, 0.2964, 0.7556], ["N", 0.9623, 0.7941, 0.728], ["O", 0.7963, 0.1733, 0.6718], ["O", 0.3537, 0.6669, 0.9581], ["O", 0.2052, 0.0361, 0.845], ["O", 0.9704, 0.992, 0.9591], ["O", 0.5355, 0.0592, 0.7946], ["O", 0.1125, 0.2554, 0.7847], ["O", 0.231, 0.2903, 0.8405], ["Sc", 0.8249, 0.335, 0.6984], ["O", 0.1502, 0.6693, 0.7215], ["O", 0.4255, 0.7637, 0.897], ["N", 0.6875, 0.8593, 0.6737], ["O", 0.5152, 0.4635, 0.9605], ["O", 0.9206, 0.7192, 0.9028], ["Sc", 0.8248, 0.8077, 0.9337], ["O", 0.8099, 0.5023, 0.7189], ["Zr", 0.2065, 0.6812, 0.7675], ["Sc", 0.6695, 0.226, 0.7715], ["Sc", 0.5032, 0.7069, 0.7491], ["O", 0.4851, 0.9986, 0.6733], ["O", 0.9969, 0.9338, 0.7878], ["Sc", 0.3509, 0.0231, 0.8114], ["O", 0.3997, 0.445, 0.7916], ["O", 0.7692, 0.3007, 0.8193], ["O", 0.2, 0.8696, 0.8996], ["O", 0.4754, 0.3165, 0.7248], ["O", 0.3123, 0.9883, 0.7214], ["O", 0.0447, 0.5307, 0.9596], ["O", 0.7712, 0.5314, 0.8343], ["Sc", 0.2542, 0.7331, 0.8696], ["Sc", 0.529, 0.8317, 0.9353], ["N", 0.511, 0.0045, 0.9524], ["Zr", 0.5405, 0.8874, 0.8182], ["Zr", 0.9883, 0.6736, 0.697], ["O", 0.6195, 0.7829, 0.8432], ["O", 0.985, 0.4948, 0.6731]]}, "definitions": "The barrier for holes is the channel's valence edge less the insulator's, and that for electrons is the insulator's conduction edge less the channel's. By our own rule, the glass's valence edge passes over one filled level for every 20 anions, which in oxides usually puts it 0.2 to 0.7 eV under the highest, and with nitrogen can put it further. Its conduction edge passes over up to as many empty levels that are spread over fewer than ten atoms.", "run_times": ["r²SCAN and HSE06 on the channel's crystal (4 atoms): 11 s on 16 vCPUs (Intel Xeon).", "melt, quench and vibrations of the glass with PET-MAD, 6 runs (101 atoms): 1,483 to 1,825 s each on 4 vCPUs (AMD EPYC, Intel Xeon).", "r²SCAN relaxation of the glass in the DFT code, 6 runs (101 atoms): 149 to 513 s each on 16 vCPUs (AMD EPYC, Intel Xeon).", "levels of the glass in the DFT code, once with HSE06 and twice with dielectric-dependent PBE0, 6 runs (101 atoms): 210 to 530 s each on 16 vCPUs (AMD EPYC, Intel Xeon).", "melt and quench of the insulator on the channel with PET-MAD, 10 runs (283 atoms): 1,057 to 1,893 s each on 16 vCPUs (AMD EPYC, Intel Xeon).", "r²SCAN relaxation of the stack in the DFT code, 10 runs (373 atoms): 391 to 630 s each on 16 vCPUs (AMD EPYC, Intel Xeon)."]}